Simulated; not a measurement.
{"formula": "Zr3CdH", "space_group": "Pm-3m", "property": "orbital make-up of the electronic states", "method": {"name": "r²SCAN, with Löwdin's projections of the states", "program": "our DFT code", "known_error": "In our tests on 61 crystals, our DFT code and VASP agreed within 0.05 eV on a centre and 1 point on a share nine times in ten, but another choice of orbitals often changes a share by 10 to 60% of itself, and typically moves a centre by 0.1 eV, or by 0.3 for an early metal's d and 0.7 for a metal's p."}, "notes": ["Our DFT code projects the states on free atoms' orbitals, made orthogonal by Löwdin's method, and our own script averages over energy, so counts and shares are approximate.", "A shell's centre is the mean energy of the middle 80% of its filled states, over all its element's atoms, and its marks are the means around their 10% and 90% points. Its count includes its share of the bonds, so a formally empty shell has one too.", "In our tests against measurement (in arXiv:1505.05245 and arXiv:2007.11150), r²SCAN put the d states of Zn and Cd 1.6 to 3.2 eV too high.", "Energies are from the Fermi level, and states are counted down to −12 eV, or −17 for Zr 4d and Cd 4d. A shell may have gaps between its marks, so its centre is a mean and needn't be a level. Weight in a distant band can pull a mark far out, and the centre too.", "Densities of states are of both spins, and are converged to about 5%, except beside narrow peaks and in dips. Those at the Fermi level are averaged over about 0.1 eV, so beside a steep edge they take in its tail.", "The rest of the states lies in shells that aren't named, such as most elements' outer s, or in no orbital, as between the atoms. Most metals' empty p shells aren't projected on, so their neighbours' counts and shares take in part of that weight."], "values": {"filled_shells": {"Zr 4d": {"electrons_per_atom": 3.3, "centre_eV": -1.38, "lower_mark_eV": -4.5, "upper_mark_eV": -0.4}, "Cd 4d": {"electrons_per_atom": 9.9, "centre_eV": -8.5, "lower_mark_eV": -8.6, "upper_mark_eV": -8.4}, "H 1s": {"electrons_per_atom": 1.1, "centre_eV": -6.55, "lower_mark_eV": -7.6, "upper_mark_eV": -4.8}}, "states_at_the_fermi_level_per_eV_per_atom": 0.4, "mean_states_per_eV_per_atom_in_ranges_from_the_fermi_level": {"−1.5 to 0 eV": 0.97, "−0.3 to 0 eV": 0.53, "0 to 0.3 eV": 0.38, "0 to 1.5 eV": 0.67}, "shares_at_the_fermi_level_percent": {"Zr 4d": 90, "Cd 4d": 1, "the rest": 9}, "states_at_the_fermi_level_per_eV_per_atom_of_its_element": {"Zr 4d": 0.6, "Cd 4d": 0.014, "H 1s": 0.007}}, "structure": {"cell": {"a": 4.471}, "sites": [["Zr", "3c", 0, 0.5, 0.5], ["Cd", "1a", 0, 0, 0], ["H", "1b", 0.5, 0.5, 0.5]], "relaxed_in": "r²SCAN", "starting_structure": "a calculated one from the Alexandria database"}, "ground_state": {"method": "r²SCAN", "program": "our DFT code", "energy_above_hull_meV_per_atom": 8, "magnetic_order": "none"}, "notes_on_the_results": {"notes": ["Within 1.5 eV of the Fermi level the density of states, per eV and atom and averaged over about 0.1 eV, is highest (1.45) at −0.50 eV. It stays above half of that from −1.33 to −0.28 eV. Within 1.5 eV of the Fermi level it is lowest (0.20) at the upper end of that range."]}, "run_times": {"this_property": ["Our DFT code, r²SCAN single point with density of states (5 atoms, 8×8×8 k-mesh, 15×15×15 k-mesh for the density of states): 5 s on 4 vCPUs (AMD EPYC)."]}}